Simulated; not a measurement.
{"formula": "Ca2Ni3RuP4", "space_group": "P-4m2", "property": "band gap", "method": {"name": "HSE06, without phonons or spin–orbit coupling", "program": "dft", "known_error": "In our tests HSE06 closed several narrow gaps, of up to 0.3 eV, and an optical one of 0.75 eV. A zero can also be false where the real crystal has a lower symmetry."}, "notes": ["The run keeps the crystal's symmetry, so it could miss a gap that needs orbitals or charges to order.", "An atomic sphere holds only a third to three quarters of a 4d or 5d ion's spin."], "caution": "The crystal's structure or ground state is in some doubt; see the notes after the results.", "values": {"band_gap_eV": 0.0, "sizes_of_the_largest_moments_within_atomic_spheres_μB": {"Ni": 0.55, "Ru": 0.25}}, "structure": {"cell": {"a": 3.959, "c": 9.334}, "sites": [["Ca", "2g", 0, 0.5, 0.2621], ["Ni", "1a", 0, 0, 0], ["Ni", "2g", 0, 0.5, 0.6164], ["Ru", "1b", 0.5, 0.5, 0], ["P", "1c", 0.5, 0.5, 0.5], ["P", "1d", 0, 0, 0.5], ["P", "2g", 0, 0.5, 0.8627]], "relaxed_in": "r²SCAN", "starting_structure": "a calculated one from the Alexandria database"}, "ground_state": {"method": "r²SCAN", "program": "dft", "energy_above_hull_meV_per_atom": 73, "band_gap_eV": 0.0, "magnetic_order": "antiferromagnetic", "kind_of_order_is_decided_in_this_method": false}, "notes_on_the_results": {"notes": ["The remaining notes are on the crystal's structure and ground state.", "The magnetic order is undecided, since the lowest states are too close to rank with confidence. DFT often gives a metal weak moments that the real one lacks, so this one's may not be real."]}, "run_times": {"this_property": ["HSE06 single point with band energies (20 atoms, 50 k-points, bands at 8 k-points, spin-polarised): 2.6 min on 16 vCPUs (AMD EPYC)."]}}